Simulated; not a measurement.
{"formula": "CsSm(CO3)2", "space_group": "C2/c", "property": "point defect", "of": {"defect": "interstitial O"}, "method": {"name": "r²SCAN supercell at one k-point, searched from several starting structures in PBEsol, corrected for its size, and set against HSE06's band edges", "program": "VASP 6.6.1, with our DFT code for the band edges and the permittivity, and pydefect 0.10.1 for the correction"}, "notes": ["Charges from +2 to −2 were calculated, in a supercell of 80 atoms whose images lie 9.5 Å apart. There, at one mean-value k-point, away from Γ, VASP relaxed 16 defect structures with PBEsol, and then, with r²SCAN, the best at each charge that the defect held. A relaxation stops, often at its first step in the second functional, once it is predicted to gain under 4 meV more in the first or 8 meV in the second, and that gain is counted. One that runs out of steps may have up to 50 meV left. The size correction (after Kumagai and Oba) uses a static permittivity of 7.7 to 8.0 by axis.", "Each charge's spin was chosen at a k-point that splits degenerate levels, and in PBEsol unless another came close there, so a higher one may be the true one. Only its likeliest places were calculated, so a lower one may have been missed. Only the nearest neighbours are listed, so longer bonds may be left out.", "The remaining notes are on the crystal's structure and ground state.", "Sm is calculated as trivalent, with its 4f electrons held in the core, so their moment and levels are left out. Its PAW file is pslibrary's, regenerated with an added f projector that was set by agreement with VASP.", "Sm's empty 4f level may really lie below the conduction band, and narrow the gap.", "The gap in r²SCAN is usually too narrow, unless a real 4f level lies inside it."], "caution": "Some of these results are doubtful; see the notes after them.", "structure": {"cell": {"a": 9.132, "b": 9.396, "c": 7.411, "beta": 111.13}, "sites": [["Cs", "4e", 0, 0.1, 0.25], ["Sm", "4e", 0, 0.5951, 0.25], ["C", "8f", 0.2207, 0.3739, 0.2401], ["O", "8f", 0.0855, 0.3811, 0.0971], ["O", "8f", 0.1779, 0.2202, 0.753], ["O", "8f", 0.2438, 0.4671, 0.3742]], "relaxed_in": "r²SCAN", "starting_structure": "a calculated one from the Alexandria database"}, "values": {"stable_charges": null, "transition_levels": null, "formation_energy_with_fermi_level_at_valence_band_top_eV": null, "formation_energy_with_fermi_level_in_mid_gap_eV": null}, "ground_state": {"method": "r²SCAN", "program": "our DFT code", "energy_above_hull_meV_per_atom": 13, "magnetic_order_without_4f_moments": "none"}, "notes_on_the_results": {"notes": ["The band edges are HSE06's, by our DFT code, 6.0 eV apart. Aligned by the mean electrostatic potential, HSE06's valence-band top lies 0.86 eV below r²SCAN's, and its conduction-band bottom 0.42 eV above r²SCAN's, whose gap is 4.76 eV with the supercell's settings. The 4f electrons of Sm are held in the core, so any band edge, level or trapping that they would bring is left out. Unless it is said below, a deep level stays put while those edges move, so its depth changes by that edge's shift.", "The defect's levels aren't settled, since at a charge of −2 a run didn't finish or didn't settle.", "The study goes on without counting those runs of the defect, so none of the numbers below is settled. As the Fermi level rises through the gap, the defect's charge goes from +1 to 0, then −1, then −2. (+1/0) lies 0.00 eV above the valence-band top and 6.04 eV below the conduction-band bottom. (0/−1) lies 2.77 eV above the valence-band top and 3.28 eV below the conduction-band bottom. (−1/−2) lies 4.03 eV above the valence-band top and 2.01 eV below the conduction-band bottom.", "At a charge of −2, it has 1 C at 1.38 Å, and one O atom has moved 0.9 Å away from it. At a charge of −1, with one unpaired electron and 73% of the atoms' spin on one O, it has 1 C at 1.28 Å, and one O atom has moved 1.2 Å away from it. At a charge of 0, it has 1 C at 1.36 Å and 1 O at 1.46 Å, and 2 O atoms have moved 0.7 Å away from it. At a charge of +1, with one unpaired electron and 53% of the atoms' spin on one O, it has 1 O at 1.38 Å.", "Formation energy, not settled: 1.96 eV with the Fermi level in mid-gap (2.22 eV at the valence-band top and −3.07 eV at the conduction-band bottom), under the conditions of growth that favour the defect most, with a chemical potential, counted from the element at 0 K, of −1.10 eV for O, in equilibrium with O₂ gas at 1000 K and 1 bar. Under the conditions that favour it least, it costs 1.52 eV more. Where the energy is below zero, the defect would form until it had moved the Fermi level.", "At a charge of 0 the defect can capture an electron from the conduction-band bottom, which frees 3.28 eV. Its luminescence isn't settled, since with the atoms held the charge of −1 didn't stay on the defect, so these numbers are only for information. The atoms then move, by 6.6 amu^½ Å in mass-weighted distance, and give 3.44 eV to phonons, which is more than that, so it gives off no light. Of that relaxation, 0.22 eV is the correction for the cell's size, mostly for the ions' polarisation beyond it. The motion and its forces are only those within the cell. By the forces that set off that motion, the phonons' mean energy is 16 meV, and so the Huang–Rhys factor is 210. The two states' parabolas cross 0.00 eV up, which is the classical barrier to capture without light. Any error in HSE06's gap passes into these energies.", "At a charge of −2 at least one starting structure didn't settle, or rearranged the whole cell, and is left out. (+1/0) lies inside r²SCAN's own valence band, and is in the gap only if it really stays put while that edge moves to HSE06's.", "The remaining notes are on the crystal's structure and ground state.", "The crystal lies 13 meV per atom above another structure of this formula, one built by analogy with a form of CsPrC₂O₆, in space group P-1."], "on_the_method": {"known_error": "This sort of defect wasn't checked systematically, but donors' levels deeper than 0.1 eV were 0.4 eV from measured ones on average, and anion vacancies' 0.6 eV; formation energies were 0.5 eV off for Schottky and Frenkel pairs, nearly all in halides, and a like calculation of neutral oxygen vacancies was 0.8 eV off."}}, "run_times": {"this_property": ["Our DFT code, r²SCAN single point (20 atoms, 36 k-points): 16 s on 4 vCPUs (Intel Xeon).", "Our DFT code, HSE06 single point with band energies (20 atoms, 18 k-points, bands at 1 k-point): 37 s on 16 vCPUs (AMD EPYC).", "Our DFT code, r²SCAN single point with band energies (20 atoms, 63 k-points, bands at 4 k-points): 33 s on 4 vCPUs (Intel Xeon).", "Our DFT code, r²SCAN DFPT Γ-point phonons, permittivity and Born charges with their ground state (20 atoms, 36 k-points): 3.6 min on 16 vCPUs (AMD EPYC).", "pydefect, finite-size charge corrections, 16 runs: 2 to 3 s each on 4 vCPUs, summing to 39 s.", "Its runs, timed or not, include those on the perfect crystal, and any on an element, but not those behind its hull of competing phases."]}}